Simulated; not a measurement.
{"formula": "Y4Ni3Ge", "space_group": "Pmm2", "property": "electric field gradients and quadrupole couplings", "method": {"name": "r²SCAN", "program": "our DFT code", "known_error": "In our tests on 74 crystals, 83 quadrupole couplings of various elements lay typically 10% from the measured ones, and within 25% four times in five, though small ones can be far off."}, "notes": ["The gradients are for atoms at rest. Vzz is the tensor's principal value of largest size. A coupling is the size of eQVzz/h, for the isotope's tabulated quadrupole moment Q (Stone, IAEA, INDC(NDS)-0833, 2021). A site's number counts its element's sites in the structure's order."], "caution": "Some of these results are doubtful; see the notes after them.", "structure": {"cell": {"a": 3.95, "b": 4.07, "c": 10.42}, "sites": [["Y", "1a", 0, 0, 0], ["Y", "1b", 0, 0.5, 0.285], ["Y", "1c", 0.5, 0, 0.4999], ["Y", "1d", 0.5, 0.5, 0.7761], ["Ni", "1a", 0, 0, 0.7061], ["Ni", "1b", 0, 0.5, 0.577], ["Ni", "1c", 0.5, 0, 0.2148], ["Ge", "1d", 0.5, 0.5, 0.0695]], "relaxed_in": "r²SCAN", "starting_structure": "a calculated one from the Alexandria database"}, "values": {"sites": {"Y1": {"Vzz_1e21_V_per_m2": 3.57, "asymmetry": 0.12}, "Y2": {"Vzz_1e21_V_per_m2": -1.3, "asymmetry": 0.97}, "Y3": {"Vzz_1e21_V_per_m2": 2.91, "asymmetry": 0.38}, "Y4": {"Vzz_1e21_V_per_m2": 1.27, "asymmetry": 0.8}, "Ni1": {"Vzz_1e21_V_per_m2": 2.34, "asymmetry": 0.16, "isotope": "61Ni", "quadrupole_coupling_size_MHz": 9.16, "highest_NQR_line_MHz": 4.6}, "Ni2": {"Vzz_1e21_V_per_m2": 2.58, "asymmetry": 0.51, "isotope": "61Ni", "quadrupole_coupling_size_MHz": 10.1, "highest_NQR_line_MHz": 5.28}, "Ni3": {"Vzz_1e21_V_per_m2": 3.75, "asymmetry": 0.6, "isotope": "61Ni", "quadrupole_coupling_size_MHz": 14.7, "highest_NQR_line_MHz": 7.77}, "Ge": {"Vzz_1e21_V_per_m2": -3.58, "asymmetry": 0.07, "Vzz_axis": "along a", "isotope": "73Ge", "quadrupole_coupling_size_MHz": 17.0, "highest_NQR_line_MHz": 2.82}}}, "ground_state": {"method": "r²SCAN", "program": "our DFT code", "energy_above_hull_meV_per_atom": 39, "magnetic_order": "none"}, "notes_on_the_results": {"notes": ["By Löwdin's projections, Ge's p orbital along the axis of Vzz holds 1.15 electrons, and the two across it 1.13 each on average. These counts move charge from anions to cations, so they compare only between sites with like neighbours, and to about 0.03 electron. In our tests an imbalance of under 0.2 electron followed the gradient poorly.", "The gradient at Ni1, Ni2 and Ni3 is less sure than the known error says. In our repeats of gradients over 0.3 × 10²¹ V/m² that passed our other checks, our DFT code's and VASP's sizes differed by over a quarter at 17 of 48 sites of Ni and 12 of 44 of Ir, against 4% of all others.", "At Y1, Y2, Y3, Y4, Ni1, Ni2 and Ni3, a coarser mesh of k-points may change the gradient by up to a quarter, or by 0.04 × 10²¹ V/m² where it is small.", "Where the asymmetry is near 1, Vzz's sign and axis say little."]}, "run_times": {"this_property": ["Our DFT code, r²SCAN single point with electric field gradients, 2 runs (8 atoms): 28 s (1,170 k-points) and 52 s (2,400 k-points) on 16 vCPUs (AMD EPYC).", "Our DFT code, r²SCAN single point (8 atoms, 528 k-points): 60 s on 4 vCPUs (AMD EPYC).", "Together these used 25 vCPU-minutes."]}}